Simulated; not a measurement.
{"formula": "MgAl2TeSe3", "space_group": "P1", "property": "surface energy and band edges", "of": {"face": "(0 0 1)", "terminations": ["half a plane of Al, with Te at 1.25 Å beneath it as cut", "half a plane of Al, with 2 Se at 1.23 Å beneath it as cut"]}, "method": {"name": "r²SCAN+rVV10 on a slab, with HSE06 for the band edges that are marked so", "program": "dft", "known_error": "In our tests on ten faces, ionisation energies were on average 0.4 eV off in HSE06 and 0.8 in r²SCAN, and up to 1.1 and 1.7 too low (MgO), and seven faces' affinities 0.3 and 0.4 eV off on average, and up to 0.9 and 1.2; the surface energy is untested."}, "notes": ["The band edges are the crystal's own, and leave out the face's states in the gap, which either side may hold.", "The cut leaves half of one plane on each side, and a face that ends in a whole plane can have very different values.", "The cut breaks 4.4 Al–Se (2.40 Å) and 1.5 Al–Te (2.60 Å) bonds per nm², for the two new faces together.", "The slab's two sides differ, so its energy and stress are their means, and any pair of numbers is in the order of the terminations.", "The slab is bare and stoichiometric. A learned potential (PET-OMat) chose its cut and starting positions, from which r²SCAN+rVV10 relaxed it, with its middle held. A reconstruction may have been missed.", "The values leave out spin–orbit coupling.", "The remaining notes are on the crystal's structure and ground state.", "The gap in r²SCAN+rVV10 is typically 20 to 30% too narrow, by our tests."], "caution": "Some of these results are doubtful; see the notes after them.", "values": {"mean_surface_energy_J_per_m2": 0.71, "ionisation_energy_eV": [6.4, 6.2], "electron_affinity_eV": [3.65, 3.45], "ionisation_energy_hse06_eV": [6.68, 6.49], "electron_affinity_hse06_eV": [3.52, 3.33], "filled_surface_states_above_valence_top_eV": 0.53, "empty_surface_states_below_conduction_bottom_eV": 0.43, "mean_tensile_surface_stress_averaged_over_directions_N_per_m": 0.6, "outer_atoms_move_out_from_slab_middle_A": [{"Al": -1.51}, {"Al": -1.89}]}, "structure": {"cell": {"a": 5.813, "b": 5.918, "c": 6.777, "alpha": 114.17, "beta": 114.57, "gamma": 91.13}, "sites": [["Mg", "1a", 0, 0, 0], ["Al", "1a", 0.2155, 0.739, 0.4786], ["Al", "1a", 0.4734, 0.5148, 0.9916], ["Te", "1a", 0.5923, 0.1392, 0.7078], ["Se", "1a", 0.1052, 0.6082, 0.7261], ["Se", "1a", 0.372, 0.4054, 0.2553], ["Se", "1a", 0.8476, 0.8663, 0.2523]], "relaxed_in": "r²SCAN+rVV10", "starting_structure": "a calculated one from the Open Quantum Materials Database", "slab": {"atoms": 56, "thickness_A": 21.9, "surface_cell": {"a": 5.81, "b": 11.84, "gamma": 91.1}}}, "ground_state": {"method": "r²SCAN+rVV10", "program": "dft", "energy_above_hull_meV_per_atom": 11, "magnetic_order": "none"}, "notes_on_the_results": {"notes": ["Relaxing forms new Al–Se bonds of 2.51 Å in place of severed ones.", "It moves Al atoms by up to 2.6 Å, so the values are of a face that has rearranged, and may no longer end as it was cut.", "The surface stress isn't converged with thickness: a thinner slab gives 0.2 N/m."]}, "run_times": {"this_property": ["The learned potential PET-OMat, first guess at the structure, which DFT may not use (7 atoms): 10 s on 4 vCPUs (AMD EPYC).", "The learned potential PET-OMat, screening and relaxations of candidate slabs, 6 runs (at most 128 atoms): from 37 s (1 face) to 3.0 min (12 faces) on 16 vCPUs, summing to 8.4 min.", "r²SCAN+rVV10 single point, 28 runs: from 8 s (14 atoms, 40 k-points) to 3.8 min (56 atoms, 50 k-points, cell with vacuum) on 16 vCPUs (AMD EPYC), summing to 26 min.", "r²SCAN+rVV10 single point, 5 runs (7 atoms): from 8 s (54 k-points) to 14 s (60 k-points) on 4 vCPUs (AMD EPYC), summing to 52 s.", "r²SCAN+rVV10 relaxation in a fixed cell, 2 runs (6 k-points, cell with vacuum): 46 s (42 atoms, 7 steps) and 2.3 min (56 atoms, 11 steps) on 16 vCPUs (AMD EPYC).", "r²SCAN+rVV10 single point with band energies (56 atoms, 8 k-points, bands at 22 k-points, cell with vacuum): 1.9 min on 16 vCPUs (AMD EPYC).", "r²SCAN+rVV10 single point with band energies, 2 runs (7 atoms, bands at 1 k-point): 12 s (45 k-points) and 15 s (4×4×4 k-mesh) on 4 vCPUs (AMD EPYC).", "HSE06 single point with band energies (7 atoms, 4×4×4 k-mesh, bands at 1 k-point): 26 s on 16 vCPUs (AMD EPYC).", "HSE06 single point (42 atoms, 6 k-points, cell with vacuum): 2.5 min on 16 vCPUs (AMD EPYC).", "Together these used 11 vCPU-hours.", "These runs were for 9 cuts of its faces together."]}}